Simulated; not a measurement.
{"formula": "Ga2TeS2", "space_group": "I4_1md", "property": "point defect", "of": {"defect": "interstitial H"}, "method": {"name": "DD-RSH-CAM supercell at one k-point, with the atoms held where r²SCAN+rVV10 left them after a search in PBEsol, and corrected for its size", "program": "VASP 6.6.1, with our DFT code for the band gap and the permittivities, and pydefect 0.10.1 for the correction", "known_error": "Hydrogen's levels were 0.13 eV from measured ones on average in eight semiconductors, though in wide gaps it came out deep where a shallow state is also seen."}, "notes": ["Charges from +1 to −1 were calculated, in a supercell of 50 atoms whose images lie 10.1 Å apart. There, at one mean-value k-point, away from Γ, VASP relaxed eleven defect structures with PBEsol, and then, with r²SCAN+rVV10, the best at each charge that the defect held. A relaxation stops, often at its first step in the second functional, once it is predicted to gain under 4 meV more in the first or 8 meV in the second, and that gain is counted. One that runs out of steps may have up to 50 meV left. The size correction (after Kumagai and Oba) uses a static permittivity of 7.4 to 9.1 by axis.", "VASP then ran DD-RSH-CAM on four of the defect's structures and on the perfect cell, with the atoms held. Those are the states that were stable in r²SCAN or might become so, and the hybrid hasn't tested any other charge. The valence-band top is the perfect cell's highest level, moved by r²SCAN's step from its k-point to the true top, and the gap of 3.5 eV is DD-RSH-CAM's by our DFT code. These values leave out spin–orbit coupling, which narrows the ground state's gap by 0.12 eV. DD-RSH-CAM's share of exact exchange falls from 100% at short range to 17% at long range, which is the inverse of the crystal's electronic permittivity, and is half way between at 0.4 Å.", "Only its likeliest places were calculated, so a lower one may have been missed. Only the nearest neighbours are listed, so longer bonds may be left out.", "The remaining notes are on the crystal's structure and ground state.", "The gap in r²SCAN+rVV10 is typically 20 to 30% too narrow, by our tests.", "With spin–orbit coupling a gap in r²SCAN+rVV10 is usually too narrow, so it needn't be nearer the real one than the gap without."], "structure": {"cell": {"a": 7.079, "c": 10.117}, "sites": [["Ga", "8b", 0, 0.2222, 0], ["Te", "4a", 0, 0, 0.5883], ["S", "8b", 0, 0.2579, 0.2248]], "relaxed_in": "r²SCAN+rVV10", "starting_structure": "a calculated one from the Materials Project"}, "values": {"host_band_gap_eV": 3.48, "stable_charges": [1, -1], "transition_levels": [{"charges": "+1/-1", "above_valence_band_eV": 2.13, "below_conduction_band_eV": 1.36}]}, "ground_state": {"method": "r²SCAN+rVV10", "program": "our DFT code", "energy_above_hull_meV_per_atom": 0, "magnetic_order": "none"}, "notes_on_the_results": {"notes": ["As the Fermi level rises through the gap, the defect's charge goes from +1 to −1. (+1/−1) lies 2.13 eV above the valence-band top and 1.36 eV below the conduction-band bottom. It takes more than one electron at once (negative U), and there the charge 0 lies 0.35 eV higher.", "Counting from the valence-band top, the study from r²SCAN+rVV10's energies, in HSE06's gap of 3.0 eV, has (+1/−1) at 1.81 eV. That puts (+1/−1) 1.21 eV below HSE06's conduction-band bottom.", "At a charge of +1, it has 1 Te at 1.64 Å. At a charge of −1, it has 1 Ga at 1.56 Å."]}, "run_times": {"this_property": ["Our DFT code, r²SCAN DFPT permittivity and Born charges with their ground state (10 atoms, 75 k-points, further k-points of its own for the field's response): 14 s on 16 vCPUs (AMD EPYC).", "Our DFT code, RPA@r²SCAN dielectric matrix at one q-point with its ground state (10 atoms, 4 k-points, 1,058 empty bands, 150 eV screening cutoff): 38 s on 16 vCPUs (AMD EPYC).", "Our DFT code, DD-RSH-CAM single point (10 atoms, 75 k-points): 79 s on 16 vCPUs (AMD EPYC).", "Our DFT code, DD-RSH-CAM's screened stand-in single point with band energies (10 atoms, 75 k-points, bands at 2 k-points): 1.7 min on 16 vCPUs (AMD EPYC).", "Our DFT code, r²SCAN single point, 2 runs (10 atoms): 7 s (75 k-points) and 13 s (144 k-points) on 4 vCPUs.", "Our DFT code, r²SCAN single point with band energies, 3 runs (10 atoms, 75 k-points): from 12 s (bands at 4 k-points) to 16 s (bands at 43 k-points) on 4 vCPUs, summing to 42 s.", "Our DFT code, HSE06 single point with band energies (10 atoms, 75 k-points, bands at 2 k-points): 81 s on 16 vCPUs (AMD EPYC).", "Our DFT code, r²SCAN DFPT Γ-point phonons, permittivity and Born charges with their ground state (10 atoms, 75 k-points, further k-points of its own for the field's response): 33 s on 16 vCPUs (AMD EPYC).", "pydefect, finite-size charge corrections, 16 runs: 2 to 4 s each on 4 vCPUs, summing to 48 s.", "Its runs, timed or not, include those on the perfect crystal, and the semilocal search for the defect's structures."]}}